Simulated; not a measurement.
{"formula": "LaRu2Si2N", "space_group": "I4/mmm", "property": "Mössbauer parameters", "of": {"nucleus": "99Ru"}, "method": {"name": "r²SCAN", "program": "dft", "known_error": "In our tests its isomer shifts missed 11 measured ones by 0.06 mm/s on average, of a range of 1.9."}, "notes": ["The parameters are for atoms at rest. Velocities are for the γ ray of 89.4 keV. The coupling is eQVzz, for the excited level's tabulated quadrupole moment Q of +231 mb (Stone, IAEA, INDC(NDS)-0833, 2021).", "The isomer shift is against Ru metal, from the density at the nucleus by a straight line that is fitted to the measured shifts of 11 sites. Four of those are complex ions, which we calculated in salts of our own choice. We haven't compared this nucleus's calculated couplings with measured ones."], "values": {"sites": {"Ru": {"isomer_shift_mm_per_s": -0.2, "quadrupole_coupling_mm_per_s": 0.97, "Vzz_1e21_V_per_m2": 12.6, "asymmetry": 0, "Vzz_axis": "along c"}}}, "structure": {"cell": {"a": 4.103, "c": 11.423}, "sites": [["La", "2a", 0, 0, 0], ["Ru", "4d", 0, 0.5, 0.25], ["Si", "4e", 0, 0, 0.3481], ["N", "2b", 0, 0, 0.5]], "relaxed_in": "r²SCAN", "starting_structure": "a calculated one, made by putting other elements into a structure from the Materials Project or the Crystallography Open Database and relaxing it with the learned potential PET-OMat"}, "ground_state": {"method": "r²SCAN", "program": "dft", "energy_above_hull_meV_per_atom": 5, "magnetic_order": "none"}, "notes_on_the_results": {"notes": ["By Löwdin's projections, Ru's d orbitals hold 7.58 electrons, and dxy + dx²−y² − (dxz + dyz)/2 − dz² is −0.14, with z along the axis of Vzz. These counts move charge from anions to cations, so they compare only between sites with like neighbours, and to about 0.03 electron. A positive imbalance makes Vzz more positive, but uneven p orbitals, which aren't counted, often outweigh it."]}, "run_times": {"this_property": ["r²SCAN single point with electric field gradients (6 atoms, 4,000 k-points): 10 s on 16 vCPUs (AMD EPYC).", "r²SCAN single point with electric field gradients (6 atoms, 1,944 k-points): 15 s on 4 vCPUs (AMD EPYC).", "r²SCAN single point (6 atoms, 864 k-points): 11 s on 4 vCPUs (AMD EPYC).", "Together these used 4.4 vCPU-minutes."]}}